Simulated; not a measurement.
{"formula": "Ga2O3", "space_group": "Pbcn", "property": "point defect", "of": {"defect": "Mg on Ga's site"}, "method": {"name": "r²SCAN supercell at one k-point, searched from several starting structures in PBEsol, relaxed in VASP, given its energies by single points in our DFT code, corrected for its size, and set against HSE06's band edges", "program": "VASP 6.6.1 for the supercells' structures, with our DFT code for their energies, our DFT code for the band edges and the permittivity, and pydefect 0.10.1 for the correction", "known_error": "Twenty-four acceptors' levels were 0.26 eV from measured ones on average, and mostly too deep, and localised holes were up to 0.8 eV too deep; formation energies were 0.5 eV off for Schottky and Frenkel pairs, nearly all in halides, and a like calculation of neutral oxygen vacancies was 0.8 eV off. All those tests but the oxygen vacancies' had VASP's energies for the supercells, and not our DFT code's. The cells weren't relaxed again in our DFT code, which would usually change the energies only slightly. A capture's relaxation and emission peak are more sensitive to that."}, "notes": ["Charges from +3 to −1 were calculated, in a supercell of 80 atoms whose images lie 10.0 Å apart. There, at one mean-value k-point, away from Γ, VASP relaxed 14 defect structures with PBEsol, and then, with r²SCAN, the best at each charge that the defect held. A relaxation stops, often at its first step in the second functional, once it is predicted to gain under 4 meV more in the first or 8 meV in the second, and that gain is counted. One that runs out of steps may have up to 50 meV left. The size correction (after Kumagai and Oba) uses a static permittivity of 13.2 to 19.3 by axis.", "The remaining notes are on the crystal's structure and ground state.", "The gap in r²SCAN is typically 20 to 30% too narrow, by our tests."], "caution": "Some of these results are doubtful; see the notes after them.", "structure": {"cell": {"a": 7.351, "b": 4.996, "c": 5.11}, "sites": [["Ga", "8d", 0.1138, 0.2473, 0.0286], ["O", "4c", 0, 0.9525, 0.25], ["O", "8d", 0.1538, 0.3925, 0.3971]], "relaxed_in": "r²SCAN", "starting_structure": "a calculated one from the Materials Cloud three-dimensional crystals database, as copied in the data set Massive Atomic Diversity"}, "values": {"host_band_gap_eV": 4.3, "stable_charges": [1, 0, -1], "further_charges_may_be_stable": true, "transition_levels": [{"charges": "+1/0", "above_valence_band_eV": null, "below_conduction_band_eV": null}, {"charges": "0/-1", "above_valence_band_eV": 1.18, "below_conduction_band_eV": 3.12, "kind": "hole localised at the defect"}], "formation_energy_with_fermi_level_at_valence_band_top_eV": {"+1": null, "0": 2.51, "-1": 3.69}, "formation_energy_with_fermi_level_in_mid_gap_eV": 1.54, "growth_for_these_energies": {"favours_the_defect": "most", "chemical_potentials_from_elements_at_0_K_eV": {"Mg": -5.6, "Ga": -3.37}, "in_equilibrium_with": ["O₂ gas at 1000 K and 1 bar", "solid MgGa₂O₄ from OQMD"]}, "unpaired_electrons": {"+1": null, "0": 1, "-1": 0}, "capture_of_a_carrier": {"charge_before": 0, "captures": "electron", "zero_phonon_line_eV": 3.12, "relaxation_energy_eV": 1.37, "mean_phonon_energy_meV": 54, "huang_rhys_factor": 25.3, "classical_barrier_to_nonradiative_capture_eV": 0.56, "emission_peak_if_radiative_eV": 1.75, "emission_width_at_300_K_eV": 0.72}}, "measured": ["Measured on Ga2O3 (β, C2/m): defect level above the valence band 1.05 eV (for Mg, acceptor, peak specific to Mg doping, approximate, PICTS)."], "ground_state": {"method": "r²SCAN", "program": "our DFT code", "energy_above_hull_meV_per_atom": 77, "magnetic_order": "none"}, "notes_on_the_results": {"notes": ["Aligned by the mean electrostatic potential, HSE06's valence-band top lies 0.80 eV below r²SCAN's, and its conduction-band bottom 0.26 eV above r²SCAN's, whose gap is 3.24 eV with the supercell's settings. Unless it is said below, a deep level stays put while those edges move, so its depth changes by that edge's shift.", "The formation energies and levels are from single points in our DFT code with r²SCAN, at the same k-point, on the structures that VASP relaxed: the perfect cell's and the defect's at charges of +3, +2, +1, 0 and −1, and also as the trapped hole distorts it. The elements' energies are our DFT code's too, as the chemical potentials are. The structures, the spins, the orbitals that decide which states count and the relaxation that follows a capture are VASP's. So are r²SCAN's own gap and band edges above, and the energy by which the perfect crystal traps a carrier, which therefore compares only roughly with the energies here.", "The level (+1/0) isn't settled, since if the localised hole comes out too deep, it comes out too near the valence band. At the level (0/−1) the hole is localised on a single O (one with 3 Ga and 1 Mg neighbours). Its energy is taken from the orbital that it empties, in the distorted cell with that orbital filled, since r²SCAN would spread it out, and moves with the valence-band top from r²SCAN to HSE06.", "At a charge of −1, it has 6 O at 1.99 to 2.18 Å, where Ga had 6 O at 1.93 to 2.13 Å. At a charge of +1, it has 6 O at 1.95 to 2.07 Å, where Ga had 6 O at 1.93 to 2.13 Å, and lies 0.3 Å off the site, and two O have formed a bond of 1.53 Å. At a charge of 0 the defect has the localised hole. 59% of its orbital is on one O, with 21% on another O nearby. The first O's 3 bonds to Ga, of 1.93 to 2.09 Å, lengthen by between 0.00 and 0.44 Å, and its bond to Mg, of 2.01 Å, lengthens by 0.05 Å. The O moves 0.27 Å relative to those neighbours.", "At a charge of 0 the defect can capture an electron from the conduction-band bottom, which frees 3.12 eV. The atoms then move, by 2.7 amu^½ Å in mass-weighted distance, and give 1.37 eV to phonons, so the emission peaks at 1.75 eV. Of that relaxation, 0.38 eV is the correction for the cell's size, mostly for the ions' polarisation beyond it. The motion and its forces are only those within the cell. By the forces that set off that motion, the phonons' mean energy is 54 meV, and so the Huang–Rhys factor is 25. That makes the band 0.64 eV wide at half its height in the cold, and 0.72 eV at 300 K. The two states' parabolas cross 0.56 eV up, which is the classical barrier to capture without light. Any error in HSE06's gap passes into these energies. Stiff modes rule the phonons' mean energy, so the Huang–Rhys factor is a lower bound. In our tests in GaN, this method's emission peaks were 0.15 to 0.9 eV too low.", "A state at a charge of +2 isn't counted, since this method can't put a further, loosely held hole on the same footing as the trapped first one.", "By this method a hole also traps itself in the perfect crystal, by 0.76 eV, so no more than the rest of its depth binds it to the defect.", "O₂ is taken as no richer than at 1000 K and 1 bar, and all else is at 0 K. With the Fermi level less than 0.61 eV below the conduction-band bottom its energy is below zero, so it would form until it had pushed the Fermi level back.", "The charge 0 is stable by only 0.12 eV, which is within this method's error, so it may not be stable at all. This Mg has no valence electron left to give once the defect's charge is −1, so at +1 the further holes are on the host's atoms. Only the nearest neighbours are listed, so longer bonds may be left out. HSE06 often makes so wide a gap too narrow, by a few tenths of an eV or, in the widest, by over 2 eV, so levels may lie further from one edge or both than is given, and one just inside the true gap may be missed. The edges' error also passes into the formation energies of charged states, and of those with a shallow or localised carrier.", "With two or more holes, this defect may have a lower structure than the search found, since two O atoms can then bond, and not every pair was tried. So the values that this is likeliest to change aren't given, and the others are for the structures that were found.", "The remaining notes are on the crystal's structure and ground state.", "The crystal lies 77 meV per atom above another structure of this formula, a measured one (COD 2004987) in space group C2/m."]}, "run_times": {"this_property": ["Our DFT code, r²SCAN single point (20 atoms, 75 k-points): 8 s on 4 vCPUs (AMD EPYC).", "Our DFT code, HSE06 single point with band energies (20 atoms, 36 k-points, bands at 4 k-points): 67 s on 16 vCPUs (AMD EPYC).", "Our DFT code, r²SCAN single point with band energies (20 atoms, 96 k-points, bands at 4 k-points): 11 s on 4 vCPUs (AMD EPYC).", "Our DFT code, r²SCAN DFPT Γ-point phonons, permittivity and Born charges with their ground state (20 atoms, 75 k-points, further k-points of its own for the field's response): 37 s on 16 vCPUs (AMD EPYC).", "pydefect, finite-size charge corrections, 25 runs: 2 to 4 s each on 4 vCPUs (AMD EPYC), summing to 61 s.", "Our DFT code, r²SCAN single point, 7 runs (80 atoms, 1 k-point): from 21 s to 79 s (spin-polarised) on 4 vCPUs (Intel Xeon), summing to 5.4 min.", "Our DFT code, r²SCAN single point with band energies (20 atoms, 96 k-points, bands at 14 k-points): 19 s on 4 vCPUs (Intel Xeon).", "Its runs, timed or not, include those on the perfect crystal, and any on an element, but not those behind its hull of competing phases."]}}